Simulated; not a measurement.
{"formula": "MnGeO3", "space_group": "C2/c", "property": "magnetocrystalline anisotropy and orbital moments", "method": {"name": "r²SCAN with spin–orbit coupling, in the projected form, by second variation, without the spins' canting", "program": "dft", "known_error": "On insulators with first-row d³ or high-spin d⁵ ions in our tests, it missed the measured anisotropy by up to 0.35 meV per magnetic atom. On eight of those in the DFT code, second variation missed by up to 0.13 meV, which was half of that crystal's measured value, and gave the wrong sign for one with a tiny anisotropy. r²SCAN has no unique form for spins that can tilt. On 60 random magnets with small cells, in the DFT code but with older PAW data and coarser k-meshes, the spin–orbit part in its multicollinear form, which we trust less, differed from the projected form's by a median of 21%, and had the other sign for 6."}, "notes": ["The anisotropy is for 0 K, and includes the dipolar energy.", "The remaining notes are on the crystal's structure and ground state.", "In our tests on oxides of divalent Mn or Ni, the gap in r²SCAN with a U was mostly too narrow, by up to 1.8 eV.", "r²SCAN+U can choose the wrong magnetic order, or give one to a crystal that really has none."], "structure": {"cell": {"a": 9.942, "b": 9.283, "c": 5.272, "beta": 101.61}, "sites": [["Mn", "4e", 0, 0.0955, 0.25], ["Mn", "4e", 0, 0.7239, 0.25], ["Ge", "8f", 0.2018, 0.4082, 0.2823], ["O", "8f", 0.1194, 0.0918, 0.6421], ["O", "8f", 0.1198, 0.2617, 0.1233], ["O", "8f", 0.1434, 0.4376, 0.5807]], "relaxed_in": "r²SCAN+U (U = 1.7 eV on Mn)", "starting_structure": "a calculated one from the Materials Project"}, "values": {"anisotropy_constant_MJ_per_m3": 0.069, "anisotropy_energy_meV_per_magnetic_atom": 0.026, "easy_axis": "[1 0 0.37]", "hard_axis": "c", "direction_is_clear_of_the_known_error": false}, "measured": ["Measured on MnGeO3 (orthopyroxene (enstatite type), Pbca): magnetic anisotropy constant 0.0043 MJ/m³ (K1 within the (100) plane, antiferromagnetic state)."], "ground_state": {"method": "r²SCAN+U", "program": "dft", "energy_above_hull_meV_per_atom": 0, "magnetic_order": "antiferromagnetic"}, "notes_on_the_results": {"notes": ["In the calculated order, spins are opposed in all of the Mn1–Mn2 pairs at 3.12 Å and in all of the Mn1–Mn1 pairs at 3.18 Å. An element's sites are numbered as they come in the structure. The real crystal's pattern can be another.", "Spin–orbit coupling is added to the collinear state by second variation. In r²SCAN the spin moments within atomic spheres are Mn1 ±4.19, Mn2 ±4.15 μB. This calculation leaves out the U, so its moments and gap differ from the ground state's. Without spin–orbit coupling, and on a rough k-mesh, the gap is about 1.2 eV.", "The easiest direction comes out as [1 0 0.37]. Spins along b cost 0.0257 meV per magnetic atom more, and along c, the hardest, 0.1192. The barrier between the first two is K = 0.069 MJ/m³, to within about 0.002 from the k-points and their smearing. K is less than semilocal functionals usually miss by in an insulator, so which direction is easier isn't settled.", "In meV per magnetic atom, the energy along b less that along [1 0 0.37] is made of +0.0123 from spin–orbit coupling in second variation and +0.0134 from the dipolar fields between the atoms (without a sample's shape). Half the change in each element's spin–orbit energy is Mn +0.0068, Ge +0.0042, O +0.0015. That splits what two elements cause together equally between them, and would add up to the first part if second order were exact.", "Orbital moments projected on orthogonalised (Löwdin) atomic orbitals are all under 0.002 μB.", "The dipolar part is summed over the spin density of the run without spin–orbit coupling. It leaves out each atom's field on itself, taking an atom to be all the points that lie nearest to it. With touching spheres as the atoms, it would be +0.0141 meV per magnetic atom, in place of +0.0134.", "In its projected form, r²SCAN sees the spin density only along the direction that is being tested, so a tilt of the spins away from that direction has no exchange field. Symmetry lets the spins cant when they lie along some of these directions. The projected form leaves out the energy of that canting, which can exceed the whole anisotropy, and reverse its sign. Second variation in the multicollinear form, which includes canting but can also give an ion a false anisotropy, above all one of spin ½, would make the whole energy along b less that along [1 0 0.37] +0.0289 meV per magnetic atom, in place of +0.0257.", "The finest k-mesh has 384 points, with a smearing of 0.05 eV. The directions are compared by their free energies at that smearing. The PAW data and the cutoff, of 594 eV, are the defaults of the DFT code."]}, "run_times": {"this_property": ["r²SCAN single point (20 atoms, 48 k-points, spin-polarised): 70 s on 4 vCPUs (Intel Xeon).", "NumPy and SciPy, dipolar sum over the spin density: 32 s on 4 vCPUs (Intel Xeon).", "r²SCAN single point with force-theorem magnetic anisotropy, continued from the converged state, 2 runs (20 atoms, 48 k-points, 384-point k-mesh for the non-self-consistent bands, spin-polarised): 19 to 20 min each on 4 vCPUs (Intel Xeon).", "Together these used 2.7 vCPU-hours."]}}